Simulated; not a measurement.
{"formula": "GaTi4S8", "space_group": "F-43m", "property": "thermal expansion", "method": {"name": "harmonic phonons by finite displacements in r²SCAN", "program": "Our DFT code for the forces and phonopy 4.13 for the interpolation, with our own scripts for the force constants and sums", "known_error": "In our tests of r²SCAN, 11 of 136 crystals with a measured structure had an imaginary mode, and in 7 crystals whose lowest mode was at 20i to 73i cm⁻¹, VASP's lay within 9 cm⁻¹ of it."}, "notes": ["Its magnetic state has less symmetry than its space group, as has any distortion that comes with it, which can split modes, and where it makes two kinds of one named point, the softer is listed.", "The electrons are smeared by 0.15 eV, which weakens any anomaly that comes from the Fermi surface.", "The k-points can move a metal's low modes far: in our tests a denser mesh raised one by half in one metal, and made a large imaginary one real in another.", "The spectrum is that of this magnetic state, and weak moments that the real metal lacks could hide an instability.", "The remaining notes are on the crystal's structure and ground state.", "Without a U, r²SCAN can turn an insulating sulfide or selenide with moments into a metal, as r²SCAN did GaV₄S₈ in our tests, though most such metals had no gap in HSE06 either.", "r²SCAN can give a metal moments that are too large, or that the real one lacks, and can choose the wrong order."], "caution": "Some of these results are doubtful; see the notes after them.", "values": {"mean_linear_expansion_at_300_K_1e-6_per_K": null}, "structure": {"cell": {"a": 9.999}, "sites": [["Ga", "4a", 0, 0, 0], ["Ti", "16e", 0.3874, 0.3874, 0.3874], ["S", "16e", 0.1324, 0.1324, 0.1324], ["S", "16e", 0.6241, 0.6241, 0.6241]], "relaxed_in": "r²SCAN", "starting_structure": "a calculated one from the Materials Project"}, "ground_state": {"method": "r²SCAN", "program": "our DFT code", "energy_above_hull_meV_per_atom": 0, "magnetic_order": "antiferromagnetic"}, "notes_on_the_results": {"notes": ["No expansion was calculated, since the quasi-harmonic approximation needs every phonon to be real.", "The imaginary modes weren't calculated again with more k-points, although too few can make one where the bands are steep.", "There are imaginary modes at 1 of the 4 wavevectors that were calculated. The lowest calculated mode is 59i cm⁻¹ at X. It has 71% of its kinetic energy on Ti and 28% on S. Ti moves furthest. So in r²SCAN the crystal would distort at 0 K, but that functional can invent such a mode in a magnetic metal. In our test it gave a stable ferromagnet (hcp Co) a mode of about 250i cm⁻¹ in two codes, where PBEsol has a real one at 266 cm⁻¹."]}, "run_times": {"this_property": ["Our DFT code, r²SCAN single point, 55 runs (spin-polarised): from 21 s (26 atoms, 108 k-points) to 3.9 min (52 atoms, 54 k-points) on 16 vCPUs, summing to 73 min.", "phonopy, phonon spectrum and thermal properties from given force constants (13 atoms): 2 s on 4 vCPUs (AMD EPYC).", "phonopy, phonon density of states from given force constants (13 atoms): 2 s on 4 vCPUs (AMD EPYC).", "Together these used 20 vCPU-hours."]}}